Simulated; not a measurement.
{"formula": "GeTe", "space_group": "Pnma", "property": "band gap", "method": {"name": "HSE06, without phonons or spin–orbit coupling, but for the values that name the coupling", "program": "dft"}, "notes": ["HSE06's band edges were sought on its k-mesh, at points where the ground state's bands lie at or near their edges, and where its own levels pointed to a narrower gap. So a place that symmetry doesn't fix is usually taken from those bands, and is only rough.", "The change that spin–orbit coupling makes to the gap is from HSE06 made self-consistent with it.", "In our tests on 16 gaps under 4 eV, HSE06 with the coupling was 0.2 eV narrower than measured on average, and it can be 1 eV narrower in an ionic crystal.", "Coordinates of k are in the reciprocal axes of the conventional cell."], "caution": "The crystal's structure or ground state is in some doubt; see the notes after the results.", "values": {"band_gap_eV": 0.54, "gap_type": "indirect", "valence_top_at": "near k = (0, 0, 0.38)", "conduction_bottom_at": "near k = (0, 0, 0.12)", "least_direct_gap_eV": 0.84, "least_direct_gap_at": "Γ", "band_gap_with_spin_orbit_eV": 0.48, "least_direct_gap_with_spin_orbit_eV": 0.77}, "measured": ["Measured on GeTe (distorted rock salt, R3m): band gap 0.6 eV.", "Measured on GeTe (amorphous): optical gap 0.5 eV (300 K, photon energy where absorption coefficient is 100 cm-1, optical absorption).", "Measured on GeTe (R3m): optical gap 0.5 eV."], "structure": {"cell": {"a": 11.819, "b": 4.141, "c": 4.633}, "sites": [["Ge", "4c", 0.13, 0.25, 0.0944], ["Te", "4c", 0.358, 0.25, 0.9926]], "relaxed_in": "r²SCAN+rVV10", "starting_structure": "a calculated one from the Materials Project"}, "ground_state": {"method": "r²SCAN+rVV10", "program": "dft", "energy_above_hull_meV_per_atom": 57, "band_gap_eV": 0.3, "band_gap_with_spin_orbit_eV": 0.26, "magnetic_order": "none"}, "notes_on_the_results": {"notes": ["The remaining notes are on the crystal's structure and ground state.", "Started from a learned potential's guess instead, DFT relaxes the crystal into another form, with space group Pnma and 26.71 Å³ per atom, which is 15 meV per atom lower.", "The crystal lies 57 meV per atom above another structure of this formula, one from Alexandria in space group R-3m.", "Another structure of this formula, one from the Materials Project in space group R3m, lies 32 meV per atom below the crystal."], "on_the_method": {"known_error": "In our tests on 27 semiconductors to which it gave under 1 eV, HSE06 missed the measured gap by 0.2 eV on average."}}, "run_times": {"this_property": ["HSE06 single point with band energies, 2 runs (8 atoms): 21 s (18 k-points, bands at 2 k-points) and 90 s (72 k-points, bands at 5 k-points) on 16 vCPUs (AMD EPYC).", "HSE06+SOC single point with band energies (8 atoms, 18 k-points, bands at 2 k-points): 2.1 min on 16 vCPUs (AMD EPYC).", "Together these used 64 vCPU-minutes."]}}